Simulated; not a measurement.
{"formula": "Zn4V2O9", "space_group": "P-3c1", "property": "electronic permittivity and Born charges", "method": {"name": "HSE06 perturbation theory, with the ions held, on the structure from r²SCAN", "program": "dft", "known_error": "In our tests of HSE06 on 19 crystals without moments, the electronic permittivity was typically 2% from the measured one, and at worst 35% too low."}, "notes": ["The indices and the reflectance, at normal incidence, hold well below the gap and above the vibrations, and the polarisability is by Clausius and Mossotti's relation. A single permittivity is a mean over directions, and the single index and the reflectance follow from the mean electronic permittivity. The principal indices are listed lowest first, and the birefringence is their spread.", "Tensors have x along a and y in the plane of a and b, and a Born tensor is that of the atom at its site's listed position, with a row for each direction of the field. An element's sites are numbered in the structure's order.", "The structure's stability wasn't tested in HSE06.", "The remaining notes are on the crystal's structure and ground state.", "The gap in r²SCAN is typically 20 to 30% too narrow, by our tests."], "caution": "The crystal's structure or ground state is in some doubt; see the notes after the results.", "structure": {"cell": {"a": 5.062, "c": 13.608}, "sites": [["Zn", "4d", "1/3", "2/3", 0.0181], ["Zn", "4d", "1/3", "2/3", 0.2943], ["V", "4c", 0, 0, 0.1413], ["O", "6f", 0.2783, 0, 0.25], ["O", "12g", 0.0206, 0.3244, 0.914]], "relaxed_in": "r²SCAN", "starting_structure": "a calculated one from the Alexandria database"}, "values": {"electronic_permittivity": 5.29, "refractive_index": 2.3, "principal_refractive_indices": [2.223, 2.337, 2.337], "birefringence": 0.114, "reflectance_below_the_gap": 0.155, "electronic_polarisability_Å3_per_formula_unit": 21.2, "electronic_permittivity_tensor": [[5.46, 0, 0], [0, 5.46, 0], [0, 0, 4.94]], "born_charges_e": [{"site": "Zn1", "mean": 2.91, "tensor": [[2.84, 0.12, 0], [-0.12, 2.84, 0], [0, 0, 3.06]]}, {"site": "Zn2", "mean": 2.39, "tensor": [[2.76, -0.1, 0], [0.1, 2.76, 0], [0, 0, 1.64]]}, {"site": "V", "mean": 5.57, "tensor": [[5.87, 0.05, 0], [-0.05, 5.87, 0], [0, 0, 4.98]]}, {"site": "O1", "mean": -2.35, "tensor": [[-3.14, 0, 0], [0, -1.54, 0.22], [0, 0.29, -2.39]]}, {"site": "O2", "mean": -2.45, "tensor": [[-1.8, 1.08, 0.63], [1.04, -3.5, -1.02], [0.72, -1.08, -2.04]]}]}, "ground_state": {"method": "r²SCAN", "program": "dft", "energy_above_hull_meV_per_atom": 62, "magnetic_order": "none"}, "notes_on_the_results": {"notes": ["The remaining notes are on the crystal's structure and ground state.", "Another structure of this formula, a measured one (COD 2002364) in space group P2_1, lies 54 meV per atom below the crystal."]}, "run_times": {"this_property": ["HSE06 single point (30 atoms, 36 k-points): 37 s on 16 vCPUs (Intel Xeon).", "HSE06 DFPT permittivity and Born charges with their ground state (30 atoms, 36 k-points, further k-points of its own for the field's response): 4.5 min on 32 vCPUs (Intel Xeon).", "Together these used 2.6 vCPU-hours."]}}